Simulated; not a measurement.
{"formula": "C18H15ClO4", "space_group": "P2_1", "property": "band gap", "method": {"name": "HSE06, without phonons or spin–orbit coupling, but for the values that name the coupling", "program": "dft", "known_error": ""}, "notes": ["Coordinates of k are in the reciprocal axes of the conventional cell."], "values": {"band_gap_eV": 3.8, "gap_type": "direct", "valence_top_at": "zone-boundary point k = (0.5, 0, −0.5)", "conduction_bottom_at": "zone-boundary point k = (0.5, 0, −0.5)", "least_direct_gap_eV": 3.8, "band_gap_with_spin_orbit_eV": 3.8}, "structure": {"cell": {"a": 9.802, "b": 6.45, "c": 12.979, "beta": 109.27}, "sites": [["C", "2a", 0.0331, -0.0018, 0.1859], ["C", "2a", 0.0874, 0.1009, 0.6883], ["C", "2a", 0.1226, 0.4478, 0.9938], ["C", "2a", 0.1447, 0.9824, 0.7819], ["C", "2a", 0.1601, 0.1108, 0.613], ["C", "2a", 0.2712, 0.8683, 0.7977], ["C", "2a", 0.2796, 0.4134, 0.0628], ["C", "2a", 0.2867, 1, 0.6272], ["C", "2a", 0.3031, 0.4882, 0.3423], ["C", "2a", 0.3079, 0.7893, -0.0001], ["C", "2a", 0.313, 0.4968, 0.2385], ["C", "2a", 0.3395, 0.876, 0.7185], ["C", "2a", 0.3409, 0.7421, 0.8967], ["C", "2a", 0.3414, 0.6671, 0.4061], ["C", "2a", 0.3597, 0.6721, 0.1976], ["C", "2a", 0.3648, 0.6221, 0.0858], ["C", "2a", 0.3894, 0.8442, 0.3669], ["C", "2a", 0.3998, 0.8473, 0.262], ["H", "2a", -0.0131, 0.1842, 0.6733], ["H", "2a", 0.0189, 0.0256, 0.2644], ["H", "2a", 0.0759, 0.1352, 0.1583], ["H", "2a", 0.1047, 0.8667, 0.1902], ["H", "2a", 0.0881, 0.9783, 0.8409], ["H", "2a", 0.1936, 0.8226, 0.9845], ["H", "2a", 0.2658, 0.3498, 0.372], ["H", "2a", 0.3288, 0.2995, 0.0241], ["H", "2a", 0.3324, 0.6666, 0.4872], ["H", "2a", 0.3427, 0.0131, 0.5683], ["H", "2a", 0.3654, 0.9341, 0.031], ["H", "2a", 0.4197, 0.9807, 0.4181], ["H", "2a", 0.4373, 0.7867, 0.7317], ["H", "2a", 0.4379, 0.9837, 0.2311], ["H", "2a", 0.4766, 0.5893, 0.0914], ["O", "2a", 0.0253, 0.4781, 0.0299], ["O", "2a", 0.1094, 0.4499, 0.8885], ["O", "2a", 0.2834, 0.334, 0.1672], ["O", "2a", 0.4316, 0.612, 0.8965], ["Cl", "2a", 0.0897, 0.2625, 0.4976]], "relaxed_in": "r²SCAN+rVV10", "starting_structure": "a measured one from the Crystallography Open Database"}, "ground_state": {"method": "r²SCAN+rVV10", "program": "dft", "energy_above_hull_meV_per_atom": 229, "band_gap_eV": 2.92, "magnetic_order": "none"}, "notes_on_the_results": {"notes": ["The valence bands are as high at Γ, to within 0.01 eV.", "Spin–orbit coupling doesn't change the gap in r²SCAN on this structure, and so is taken not to change HSE06's."]}, "run_times": {"this_property": ["HSE06 single point with band energies (76 atoms, 12 k-points, bands at 6 k-points): 58 s on 32 vCPUs (Intel Xeon).", "r²SCAN single point, 2 runs (76 atoms): 26 s (12 k-points) and 53 s (50 k-points) on 16 vCPUs (Intel Xeon).", "r²SCAN single point with band energies, 3 runs (76 atoms, 12 k-points): from 28 s (bands at 15 k-points) to 48 s (bands at 45 k-points) on 16 vCPUs (Intel Xeon), summing to 1.9 min.", "r²SCAN+SOC single point with band energies (76 atoms, 12 k-points, with a search for the band edges over many further k-points): 7.7 min on 16 vCPUs (Intel Xeon).", "Together these used 3.4 vCPU-hours.", "Of these, the runs added for a study of the band edges with spin–orbit coupling (methods run: r²SCAN, r²SCAN+SOC) used 2.9 vCPU-hours.", "A calculation may also rest on runs that weren't added for it."]}}